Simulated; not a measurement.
{"formula": "Cs2CeGdS4", "space_group": "P-3m1", "property": "magnetic ordering temperature, exchange couplings and magnons", "method": {"name": "r²SCAN+rVV10 fit to collinear orders' energies, with a classical Monte Carlo", "program": "The DFT code and UppASD 6.0.2", "known_error": "Our tests had too few crystals with such spins to give its error."}, "notes": ["These values belong to the calculated collinear order, which may well not be the real one, and another order would have others.", "The couplings are from the energies of collinear orders, with the relaxed crystal held. 15 runs were made, in cells of up to 32 atoms. The k-meshes have 24 to 98 points.", "The Curie–Weiss temperature is much rougher than an ordering temperature, and can have the wrong sign where couplings compete.", "The model leaves out the spins' dipolar energy, which matters where they order at a few kelvin.", "The remaining notes are on the crystal's structure and ground state.", "r²SCAN leaves the 4f electron of trivalent Ce at the Fermi level, which can make an insulator a metal. A partly filled 4f shell has several states in r²SCAN, and a calculation can end in one that is up to 0.1 eV per atom above the lowest.", "Beside the open 4f shell of trivalent Ce, Eu or Yb, the gap in r²SCAN+rVV10 usually opens at the 4f levels, and was 4 to 8 times too narrow in our tests on five oxides.", "r²SCAN+rVV10 can choose the wrong magnetic order, or give one to a crystal that really has none."], "caution": "Some of these results are doubtful; see the notes after them.", "structure": {"cell": {"a": 4.177, "c": 16.039}, "sites": [["Cs", "2d", "1/3", "2/3", 0.2529], ["Ce", "1a", 0, 0, 0], ["Gd", "1b", 0, 0, 0.5], ["S", "2d", "1/3", "2/3", 0.5905], ["S", "2d", "1/3", "2/3", 0.9038]], "relaxed_in": "r²SCAN+rVV10", "starting_structure": "a calculated one from the Open Quantum Materials Database"}, "values": {"neel_temperature_K": null}, "ground_state": {"method": "r²SCAN+rVV10", "program": "dft", "energy_above_hull_meV_per_atom": 5, "magnetic_order": "antiferromagnetic", "kind_of_order_is_decided_in_this_method": false}, "notes_on_the_results": {"notes": ["Those differ slightly, which adds to the error of any difference between the runs, and can by itself fail a check.", "Because of the f moments of Ce, none of the figures below is given as a value.", "They are fitted to E = −Σ J e·e over pairs of unit vectors, so a positive J favours parallel spins. There are 7 couplings, out to 8.4 Å, which take in those of longer bonds. Of the couplings, 5 are too small to tell from none, and taken as none. The fit misses the energies by 0.05 meV per spin, where those energies span 1.3 meV per spin. So large a misfit could hide weak couplings that matter, so the results are rough. The spins are Ce 1.0 and Gd 7.0 μB, by the orders' net moments. Spin–orbit coupling is left out, and the functional describes the f moments of Ce badly, so what follows may be far from the truth.", "The chief couplings in meV, each with the first atom's number of such neighbours and how their spins lie: Gd–Gd −0.51 (6 at 4.18 Å, 67% opposed); Ce–Ce +0.13 (6 at 7.24 Å, 33% opposed).", "All of one atom's couplings add up to: Ce +0.25, Gd +1.01 meV. In such a sum each counts as positive where it favours this order. In the model, parallel spins lie 0.89 meV per spin above this order, with the structure held.", "Cooled in UppASD, the model ends in a spiral or canted state, 0.25 meV per spin below this order. That gain is 44.4% of the cooled state's energy. In that state the Gd–Gd pairs at 4.18 Å that are parallel in this order have a mean cosine of −0.50, and the Gd–Gd pairs at 4.18 Å that are opposed in this order have a mean cosine of −0.50.", "In a classical Monte Carlo (UppASD) the cooled state orders at 1.8 K, against 5.9 K in mean field. That state isn't the collinear order that was calculated. In one direction its order has next to no stiffness, since its layers or chains are hardly coupled or since couplings cancel, and a lone layer or chain of such spins never quite orders. So the Monte Carlo's figure is only an estimate: the temperature at which the order spreads across the finite sample that was simulated, or across one of its layers. Whether and where the real crystal orders would depend on its anisotropy and on quantum fluctuations, which are left out. The Curie–Weiss temperature is −11 K for these classical spins.", "With the same couplings, quantum spins that all had one S would have mean-field and Curie–Weiss temperatures (S + 1)/S times as large as these classical ones. But the model's moments differ in size, and if the real spins do too, no such factor holds.", "The remaining notes are on the crystal's structure and ground state.", "The magnetic order is undecided, since the lowest states are too close to rank with confidence.", "The gap depends on the order: in r²SCAN+rVV10 and on the same k-points, another state, with a net moment of 8.0 μB per formula unit, has a gap that is 0.14 eV narrower."]}, "run_times": {"this_property": ["r²SCAN+rVV10 single point, 12 runs (spin-polarised): from 57 s (16 atoms, 40 k-points) to 7.4 min (32 atoms, 24 k-points) on 16 vCPUs, summing to 39 min.", "r²SCAN+rVV10 single point, 2 runs (8 atoms, 98 k-points, spin-polarised): 81 to 91 s each on 4 vCPUs (Intel Xeon).", "r²SCAN+rVV10 single point (32 atoms, 24 k-points, spin-polarised): 32 s on 16 vCPUs (AMD EPYC).", "UppASD, classical Heisenberg Monte Carlo temperature scan with the model's ground state (8 spins and 24 couplings per cell, supercells of some thousands of spins): 44 s on 16 vCPUs (AMD EPYC).", "Together these used 11 vCPU-hours."]}}